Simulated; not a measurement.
{"subject": "A step of wet etching: the Si–N bond of Si(OH)₃–NHSiH₃, attacked in water by water, with 2 further water molecules", "context": "The cluster is a free molecule that stands for one site of silicon nitride, with no lattice to hold it. The etchant is met in rinses and every aqueous bath. Clusters and etchants are crossed systematically, so this needn't be a workable etch, and one step's rate isn't a film's etch rate.", "cluster_smiles": "O[Si:1](O)(O)[NH:2][SiH3]", "etchant_smiles": "[OH2:3]", "numbered_atoms": "1 is the centre, 2 leaves it, and 3 or an atom like it attacks. Protons on N, O, S and halogens are free to move, so the names are of the starting forms.", "total_charge": 0, "method": {"search": "A learned potential (OrbMol-v2), with a correction for the solvent that we fitted to DFT, searched at random for the complexes, intermediates and saddles, with protons passing directly or by way of the other molecules. It kept only paths on which the named etchant breaks the named bond, though a water may bind the centre too, and which leave the cluster's other bonds whole. So an attack by another of the molecules, on another bond or on a capping group may be faster. Most of that search ran on a quicker network that we taught to copy the potential, which then refined the lowest. All structures are closed shells, so no path by way of radicals, or of the solid's own electrons and holes, was searched.", "structures_and_vibrations": "B3LYP-D4 in PySCF, in a C-PCM continuum of water with SMD's radii (but at least 2 Å for metals), then converged the lowest candidates, followed each saddle downhill to both its ends by relaxations in short steps, and gave the vibrations, by differences of its forces. Its basis is def2-SVP on H to F, and def2-TZVP on heavier atoms without the main groups' f functions, with diffuse functions on N, chalcogens and halogens. Every structure, vibration and energy here is from DFT or beyond. ", "energies": "Final energies are single points by PySCF, in the def2-TZVPD basis with density fitting, in SMD's continuum of water at 25 °C, with SMD18's radii for Br and I and at least 2 Å for each metal. Elements past Kr have def2's scalar-relativistic core potentials, and there is no other relativity, no spin–orbit coupling and no counterpoise correction. The second continuum is C-PCM, with 1.2 times the van der Waals radii (1.32 Å for H, and at least 2.4 Å for metals) and no surface tensions. The values in a vacuum are on the same structures. There most ions with two or more negative charges don't bind their last electrons, which only the basis holds in. CCSD(T) is a composite estimate of its basis limit in a vacuum, with ωB97M-V's solvation energy added: Hartree–Fock in quadruple zeta, MP2's correlation extrapolated from triple and quadruple zeta (both by PySCF), and Psi4's DLPNO-CCSD(T) less its local MP2 in triple zeta, with its normal cut-offs, but for a tight one on pairs and looser ones on triples. The bases are jun-cc-pV(n+d)Z for H, B to F and Al to Cl, cc-pwCVnZ for the d block, and aug-cc-pwCVnZ less its highest diffuse shell for the heavier p block, with core potentials from Cu on. The d block's outer cores and the heavier p block's d shells are correlated, and other cores are frozen. On 14 small reactions of ours, the local approximation was 0.014 eV (0.6% of their mean size) from canonical CCSD(T) on average, and at most 0.04 eV (3%), and bound every complex a little too weakly.", "charges_and_bond_orders": "Charges, Wiberg's bond orders (both in intrinsic atomic orbitals) and frontier levels are ωB97M-V's in SMD. Atoms are numbered by their lines in that point's own structure, and angles are in degrees.", "free_energies": "A free energy adds to each method's energy the zero-point and thermal terms of a rigid rotor and harmonic oscillator, with Grimme's free-rotor entropy for soft modes, at 1 mol/L. Each state is the lowest arrangement that was found for it, with no symmetry number or entropy of conformers, so values are for one bond. Changes of conformer and of hydrogen bonds, the moves of protons away from an intermediate's centre or within the reactants' and products' complexes, and a metal's uptake of water are all taken to be fast.", "barriers_and_rates": "The barrier is the largest rise in free energy along the path, from the separate reactants, their complex, or any intermediate that is reached before that rise's top. B3LYP-D4, with estimated thermal terms, judges which minima off the path are so reached. But where such a minimum seemed deep enough to raise the barrier, and its way in lay within about 30 kJ/mol of that top, ωB97M-V at 25 °C settles it for all methods. Every method's barrier is along the path that is lowest by ωB97M-V, which needn't be its own lowest. Rates are Eyring's, with no tunnelling or recrossing. The continuum is that of pure water at 25 °C at every temperature, which is a rough stand-in for a hot or concentrated bath, and its own entropy is counted in the energy. Bringing molecules together costs a gas's entropy here, so a barrier from the separate reactants probably grows too fast with temperature, by roughly 15 kJ/mol in 100 K, and these rates give no reliable activation energy."}, "known_errors": "These calculations missed their check against measurements, in every method. On 31 measured rates of molecules in water, ωB97M-V's barriers are 13 kJ/mol (17%) off on average, which is over a hundredfold in rate. It orders 49 of 53 clearly different pairs of molecules' rates rightly, but its differences are about as far off as the measured ones are large. Against 19 etch rates of Si, Ge and their compounds, each taken as one site's barrier, it's 27 kJ/mol (30%) off, and orders only 16 of 21 clear pairs rightly, so it doesn't predict selectivities. Its 22 activation energies are 30 kJ/mol (51%) too low on average. No molecule tested an oxidation, fluoride's attack on Si, or any bond of Si or Ge but Si–O, and nothing tested HfO₂, ZrO₂, a low-k film or any III–V compound but AlN. For Si–N bonds, ωB97M-V's barriers are 38 kJ/mol (40%) too low on average against six etch rates of silicon nitride, and they wrongly make it faster than silica in dilute HF. In our own tests, three new searches in place of the one, with an earlier and less thorough way of following them up, moved 102 barriers by 4 kJ/mol (6%) on average, 13 of them by over 10, and by at most 26. Converging and vibrating the structures again in a triple-zeta basis on every atom moved 21 smaller cases' barriers by 1.2 kJ/mol (1.4%) on average, and by at most 4. The forces leave out the grid's response. Adding it, on a finer grid, moved 34 structures' free energies by 0.3 kJ/mol on average (0.4% of a typical barrier), and by at most 3.", "separate_reactants": {"about": "The zero of every level is the cluster alone at 1 mol/L, and the etchant together with its waters at 18.4 mol/L, which is pure water's 55.3 shared among such clusters, each in the continuum.", "cluster": {"centre": "Si2", "centre's_charge": 1.91, "centre's_neighbours": [{"atoms": "Si2–N5", "group": "NH(Si), which leaves", "length_ang": 1.702, "bond_order": 0.78, "charge": -1.22, "hydrogen_bonds_accepted": 0}, {"atoms": "Si2–O1", "group": "OH", "length_ang": 1.643, "bond_order": 0.74, "charge": -0.91, "hydrogen_bonds_accepted": 0, "angle_from_the_leaving_atom": 114}, {"atoms": "Si2–O3", "group": "OH", "length_ang": 1.643, "bond_order": 0.74, "charge": -0.91, "hydrogen_bonds_accepted": 0, "angle_from_the_leaving_atom": 103}, {"atoms": "Si2–O4", "group": "OH", "length_ang": 1.643, "bond_order": 0.74, "charge": -0.91, "hydrogen_bonds_accepted": 0, "angle_from_the_leaving_atom": 115}], "highest_filled_eV": -9.897, "lowest_empty_eV": 0.642}, "etchant_with_its_waters": {"molecules": "3 H₂O", "highest_filled_eV": -11.383}}, "mechanism": "associative: the centre takes a new group, and the bond breaks afterwards", "lowest_path_found": [{"point": "the reactants' complex", "molecules": "Si₂H₇NO₃ + 3 H₂O", "free_energy_at_25_C_kJ_per_mol": {"ωB97M-V": 15.2, "PBE0-D3(BJ)": 10.1, "r²SCAN-D4": 8.2, "LC-ωPBE-D3(BJ)": 18.5, "CCSD(T)": 18.0, "ωB97M-V in C-PCM": 11.0}, "energy_without_thermal_terms_by_ωB97M-V_kJ_per_mol": -43.6, "centre": "Si2", "centre's_charge": 1.89, "centre's_neighbours": [{"atoms": "Si2–N5", "group": "NH(Si), which leaves", "length_ang": 1.702, "bond_order": 0.79, "charge": -1.21, "hydrogen_bonds_accepted": 0}, {"atoms": "Si2–O1", "group": "OH", "length_ang": 1.636, "bond_order": 0.76, "charge": -0.94, "hydrogen_bonds_accepted": 0, "angle_from_the_leaving_atom": 112}, {"atoms": "Si2–O3", "group": "OH", "length_ang": 1.635, "bond_order": 0.76, "charge": -0.94, "hydrogen_bonds_accepted": 0, "angle_from_the_leaving_atom": 105}, {"atoms": "Si2–O4", "group": "OH", "length_ang": 1.662, "bond_order": 0.7, "charge": -0.89, "hydrogen_bonds_accepted": 1, "angle_from_the_leaving_atom": 111}]}, {"point": "saddle 1", "what": "Between the two ends of its descents, Si2–O9 forms, H18 moves from O8 to O1 and H22 moves from O9 to O8.", "unstable_mode_per_cm": "1042i", "that_mode_mostly_changes": ["O8–H18", "O1–H18"], "free_energy_at_25_C_kJ_per_mol": {"ωB97M-V": 93.5, "PBE0-D3(BJ)": 85.3, "r²SCAN-D4": 73.4, "LC-ωPBE-D3(BJ)": 88.6, "CCSD(T)": 103.8, "ωB97M-V in C-PCM": 96.1}, "energy_without_thermal_terms_by_ωB97M-V_kJ_per_mol": 38.8, "centre": "Si2", "centre's_charge": 1.84, "centre's_neighbours": [{"atoms": "Si2–N5", "group": "NH₂(Si), which leaves", "length_ang": 1.96, "bond_order": 0.43, "charge": -0.93, "hydrogen_bonds_accepted": 0}, {"atoms": "Si2–O1", "group": "OH", "length_ang": 1.62, "bond_order": 0.83, "charge": -0.99, "hydrogen_bonds_accepted": 1, "angle_from_the_leaving_atom": 93}, {"atoms": "Si2–O3", "group": "OH", "length_ang": 1.664, "bond_order": 0.71, "charge": -0.92, "hydrogen_bonds_accepted": 0, "angle_from_the_leaving_atom": 88}, {"atoms": "Si2–O4", "group": "OH", "length_ang": 1.665, "bond_order": 0.7, "charge": -0.91, "hydrogen_bonds_accepted": 0, "angle_from_the_leaving_atom": 88}, {"atoms": "Si2–O9", "group": "OH₂", "length_ang": 1.941, "bond_order": 0.4, "charge": -0.74, "hydrogen_bonds_accepted": 0, "angle_from_the_leaving_atom": 177}], "other_changing_bonds": [{"atoms": "O1–H18", "length_ang": 1.202, "bond_order": 0.43}, {"atoms": "O8–H18", "length_ang": 1.225, "bond_order": 0.42}, {"atoms": "O8–H22", "length_ang": 1.396, "bond_order": 0.28}, {"atoms": "O9–H22", "length_ang": 1.084, "bond_order": 0.56}]}, {"point": "intermediate 1", "what": "an adduct", "molecules": "Si₂H₉NO₄ + 2 H₂O", "free_energy_at_25_C_kJ_per_mol": {"ωB97M-V": 25.2, "PBE0-D3(BJ)": 26.4, "r²SCAN-D4": 19.4, "LC-ωPBE-D3(BJ)": 27.4, "CCSD(T)": 29.8, "ωB97M-V in C-PCM": 24.2}, "energy_without_thermal_terms_by_ωB97M-V_kJ_per_mol": -44.9, "centre": "Si2", "centre's_charge": 1.86, "centre's_neighbours": [{"atoms": "Si2–N5", "group": "NH₂(Si), which leaves", "length_ang": 2.031, "bond_order": 0.38, "charge": -0.94, "hydrogen_bonds_accepted": 0}, {"atoms": "Si2–O1", "group": "OH", "length_ang": 1.675, "bond_order": 0.69, "charge": -0.93, "hydrogen_bonds_accepted": 0, "angle_from_the_leaving_atom": 85}, {"atoms": "Si2–O3", "group": "OH", "length_ang": 1.664, "bond_order": 0.71, "charge": -0.93, "hydrogen_bonds_accepted": 0, "angle_from_the_leaving_atom": 85}, {"atoms": "Si2–O4", "group": "OH", "length_ang": 1.678, "bond_order": 0.7, "charge": -0.93, "hydrogen_bonds_accepted": 0, "angle_from_the_leaving_atom": 84}, {"atoms": "Si2–O8", "group": "OH", "length_ang": 1.747, "bond_order": 0.6, "charge": -0.9, "hydrogen_bonds_accepted": 1, "angle_from_the_leaving_atom": 177}]}, {"point": "saddle 2", "what": "Between the two ends of its descents, Si2–N5 breaks.", "unstable_mode_per_cm": "167i", "that_mode_mostly_changes": ["Si2–N5"], "free_energy_at_25_C_kJ_per_mol": {"ωB97M-V": 27.6, "PBE0-D3(BJ)": 31.2, "r²SCAN-D4": 22.7, "LC-ωPBE-D3(BJ)": 33.8, "CCSD(T)": 34.4, "ωB97M-V in C-PCM": 28.5}, "energy_without_thermal_terms_by_ωB97M-V_kJ_per_mol": -37.4, "centre": "Si2", "centre's_charge": 1.89, "centre's_neighbours": [{"atoms": "Si2–N5", "group": "NH₂(Si), which leaves", "length_ang": 2.385, "bond_order": 0.21, "charge": -0.97, "hydrogen_bonds_accepted": 0}, {"atoms": "Si2–O1", "group": "OH", "length_ang": 1.659, "bond_order": 0.71, "charge": -0.91, "hydrogen_bonds_accepted": 0, "angle_from_the_leaving_atom": 78}, {"atoms": "Si2–O3", "group": "OH", "length_ang": 1.674, "bond_order": 0.68, "charge": -0.89, "hydrogen_bonds_accepted": 1, "angle_from_the_leaving_atom": 78}, {"atoms": "Si2–O4", "group": "OH", "length_ang": 1.689, "bond_order": 0.67, "charge": -0.94, "hydrogen_bonds_accepted": 0, "angle_from_the_leaving_atom": 173}, {"atoms": "Si2–O9", "group": "OH", "length_ang": 1.639, "bond_order": 0.76, "charge": -0.93, "hydrogen_bonds_accepted": 0, "angle_from_the_leaving_atom": 86}]}, {"point": "the products' complex", "molecules": "SiH₄O₄ + SiH₅N + 2 H₂O", "free_energy_at_25_C_kJ_per_mol": {"ωB97M-V": -16.2, "PBE0-D3(BJ)": -22.2, "r²SCAN-D4": -28.2, "LC-ωPBE-D3(BJ)": -14.4, "CCSD(T)": -12.5, "ωB97M-V in C-PCM": -19.6}, "energy_without_thermal_terms_by_ωB97M-V_kJ_per_mol": -70.0, "centre": "Si2", "centre's_charge": 1.93, "centre's_neighbours": [{"atoms": "Si2–N5", "group": "NH₂(Si), which leaves", "length_ang": 3.735, "bond_order": 0, "charge": -0.99, "hydrogen_bonds_accepted": 1}, {"atoms": "Si2–O1", "group": "OH", "length_ang": 1.642, "bond_order": 0.74, "charge": -0.92, "hydrogen_bonds_accepted": 0}, {"atoms": "Si2–O3", "group": "OH", "length_ang": 1.627, "bond_order": 0.77, "charge": -0.94, "hydrogen_bonds_accepted": 0}, {"atoms": "Si2–O4", "group": "OH", "length_ang": 1.641, "bond_order": 0.74, "charge": -0.92, "hydrogen_bonds_accepted": 0}, {"atoms": "Si2–O7", "group": "OH", "length_ang": 1.633, "bond_order": 0.75, "charge": -0.92, "hydrogen_bonds_accepted": 1}], "imaginary_modes_counted_as_real_per_cm": ["24i"]}], "barrier": {"at_25_C_kJ_per_mol": {"ωB97M-V": 93.5, "PBE0-D3(BJ)": 85.3, "r²SCAN-D4": 73.4, "LC-ωPBE-D3(BJ)": 88.6, "CCSD(T)": 103.8, "ωB97M-V in C-PCM": 96.1}, "range_over_the_methods_kJ_per_mol": 30.4, "that_range_as_percent_of_ωB97M-V's_barrier": 33, "by_ωB97M-V_it_runs": "from the separate reactants to saddle 1", "its_parts_by_ωB97M-V_kJ_per_mol": {"energy_in_a_vacuum": 32.2, "the_continuum": 6.6, "zero_point_energy": 4.4, "thermal_enthalpy": -7.3, "minus_T_times_entropy": 57.5}, "the_same_rise_by_the_structures'_B3LYP-D4_kJ_per_mol": 97.7}, "rates": [{"celsius": 25, "barrier_by_ωB97M-V_kJ_per_mol": 93.5, "log10_of_the_rate_per_second_in_pure_water": {"ωB97M-V": -3.6, "PBE0-D3(BJ)": -2.1, "r²SCAN-D4": -0.1, "LC-ωPBE-D3(BJ)": -2.7, "CCSD(T)": -5.4, "ωB97M-V in C-PCM": -4.0}}, {"celsius": 80, "barrier_by_ωB97M-V_kJ_per_mol": 104.2, "log10_of_the_rate_per_second_in_pure_water": {"ωB97M-V": -2.5, "PBE0-D3(BJ)": -1.3, "r²SCAN-D4": 0.4, "LC-ωPBE-D3(BJ)": -1.8, "CCSD(T)": -4.1, "ωB97M-V in C-PCM": -2.9}}, {"celsius": 160, "barrier_by_ωB97M-V_kJ_per_mol": 120.0, "log10_of_the_rate_per_second_in_pure_water": {"ωB97M-V": -1.5, "PBE0-D3(BJ)": -0.5, "r²SCAN-D4": 0.9, "LC-ωPBE-D3(BJ)": -0.9, "CCSD(T)": -2.8, "ωB97M-V in C-PCM": -1.8}}], "another_path": {"mechanism": "associative: the centre takes a new group, and the bond breaks afterwards", "points": ["the reactants' complex", {"point": "saddle 3", "what": "Between the two ends of its descents, Si2–O8 forms.", "unstable_mode_per_cm": "110i", "that_mode_mostly_changes": ["Si2–O8"], "free_energy_at_25_C_kJ_per_mol": {"ωB97M-V": 97.3, "PBE0-D3(BJ)": 96.1, "r²SCAN-D4": 88.4, "LC-ωPBE-D3(BJ)": 100.6, "CCSD(T)": 105.8, "ωB97M-V in C-PCM": 103.9}, "energy_without_thermal_terms_by_ωB97M-V_kJ_per_mol": 31.3, "centre": "Si2", "centre's_charge": 1.82, "centre's_neighbours": [{"atoms": "Si2–N5", "group": "NH₂(Si), which leaves", "length_ang": 1.942, "bond_order": 0.44, "charge": -0.94, "hydrogen_bonds_accepted": 0}, {"atoms": "Si2–O1", "group": "O", "length_ang": 1.573, "bond_order": 1.01, "charge": -1.12, "hydrogen_bonds_accepted": 1, "angle_from_the_leaving_atom": 98}, {"atoms": "Si2–O3", "group": "OH", "length_ang": 1.66, "bond_order": 0.7, "charge": -0.93, "hydrogen_bonds_accepted": 0, "angle_from_the_leaving_atom": 90}, {"atoms": "Si2–O4", "group": "OH", "length_ang": 1.661, "bond_order": 0.71, "charge": -0.92, "hydrogen_bonds_accepted": 0, "angle_from_the_leaving_atom": 97}, {"atoms": "Si2–O8", "group": "OH₂", "length_ang": 2.246, "bond_order": 0.23, "charge": -0.74, "hydrogen_bonds_accepted": 0, "angle_from_the_leaving_atom": 170}]}, {"point": "intermediate 2", "what": "an adduct", "molecules": "Si₂H₉NO₄ + 2 H₂O", "free_energy_at_25_C_kJ_per_mol": {"ωB97M-V": 93.8, "PBE0-D3(BJ)": 91.4, "r²SCAN-D4": 83.1, "LC-ωPBE-D3(BJ)": 95.6, "CCSD(T)": 102.8, "ωB97M-V in C-PCM": 101.7}, "energy_without_thermal_terms_by_ωB97M-V_kJ_per_mol": 26.4, "centre": "Si2", "centre's_charge": 1.82, "centre's_neighbours": [{"atoms": "Si2–N5", "group": "NH₂(Si), which leaves", "length_ang": 1.982, "bond_order": 0.41, "charge": -0.94, "hydrogen_bonds_accepted": 0}, {"atoms": "Si2–O1", "group": "OH", "length_ang": 1.669, "bond_order": 0.69, "charge": -0.93, "hydrogen_bonds_accepted": 0, "angle_from_the_leaving_atom": 88}, {"atoms": "Si2–O3", "group": "O", "length_ang": 1.582, "bond_order": 0.98, "charge": -1.13, "hydrogen_bonds_accepted": 1, "angle_from_the_leaving_atom": 94}, {"atoms": "Si2–O4", "group": "OH", "length_ang": 1.667, "bond_order": 0.71, "charge": -0.92, "hydrogen_bonds_accepted": 0, "angle_from_the_leaving_atom": 95}, {"atoms": "Si2–O8", "group": "OH₂", "length_ang": 2.048, "bond_order": 0.31, "charge": -0.71, "hydrogen_bonds_accepted": 0, "angle_from_the_leaving_atom": 171}]}, {"point": "saddle 4", "what": "Between the two ends of its descents, H17 moves from O8 to O7, H20 moves from O4 to O8 and H22 moves from O7 to O9.", "unstable_mode_per_cm": "702i", "that_mode_mostly_changes": ["O4–H20", "O8–H20", "O7–H17", "O9–H22"], "free_energy_at_25_C_kJ_per_mol": {"ωB97M-V": 102.5, "PBE0-D3(BJ)": 90.4, "r²SCAN-D4": 76.7, "LC-ωPBE-D3(BJ)": 98.7, "CCSD(T)": 116.0, "ωB97M-V in C-PCM": 107.2}, "energy_without_thermal_terms_by_ωB97M-V_kJ_per_mol": 51.0, "centre": "Si2", "centre's_charge": 1.83, "centre's_neighbours": [{"atoms": "Si2–N5", "group": "NH₂(Si), which leaves", "length_ang": 2.116, "bond_order": 0.33, "charge": -0.94, "hydrogen_bonds_accepted": 0}, {"atoms": "Si2–O1", "group": "OH", "length_ang": 1.683, "bond_order": 0.68, "charge": -0.93, "hydrogen_bonds_accepted": 0, "angle_from_the_leaving_atom": 83}, {"atoms": "Si2–O3", "group": "OH", "length_ang": 1.68, "bond_order": 0.69, "charge": -0.93, "hydrogen_bonds_accepted": 0, "angle_from_the_leaving_atom": 89}, {"atoms": "Si2–O4", "group": "OH", "length_ang": 1.811, "bond_order": 0.49, "charge": -0.8, "hydrogen_bonds_accepted": 1, "angle_from_the_leaving_atom": 175}, {"atoms": "Si2–O9", "group": "O", "length_ang": 1.598, "bond_order": 0.91, "charge": -1.08, "hydrogen_bonds_accepted": 1, "angle_from_the_leaving_atom": 88}], "other_changing_bonds": [{"atoms": "O4–H20", "length_ang": 1.268, "bond_order": 0.36}, {"atoms": "O7–H17", "length_ang": 1.388, "bond_order": 0.28}, {"atoms": "O7–H22", "length_ang": 1.115, "bond_order": 0.53}, {"atoms": "O8–H17", "length_ang": 1.084, "bond_order": 0.56}, {"atoms": "O8–H20", "length_ang": 1.153, "bond_order": 0.48}, {"atoms": "O9–H22", "length_ang": 1.323, "bond_order": 0.33}]}, "intermediate 1", "saddle 2", "the products' complex"], "barrier_at_25_C_kJ_per_mol": {"ωB97M-V": 102.5, "PBE0-D3(BJ)": 96.1, "r²SCAN-D4": 88.4, "LC-ωPBE-D3(BJ)": 100.6, "CCSD(T)": 116.0, "ωB97M-V in C-PCM": 107.2}}, "net_reaction": {"about": "That bond's reaction with the neutral reagent, between separate molecules in the continuum with no explicit water, each at 1 mol/L but for water, which is pure. Against eight measured equilibria, ωB97M-V's net reactions are 28 kJ/mol (109%) too favourable for the four in which HF replaces a borate's OH, and 6 (47%) off on average for the rest.", "smiles": "O + O[Si](O)(O)N[SiH3] >> N[SiH3] + O[Si](O)(O)O", "free_energy_at_25_C_kJ_per_mol": {"ωB97M-V": -37.4, "PBE0-D3(BJ)": -35.2, "r²SCAN-D4": -40.4, "LC-ωPBE-D3(BJ)": -33.6, "CCSD(T)": -36.3, "ωB97M-V in C-PCM": -41.5}, "energy_without_thermal_terms_by_ωB97M-V_kJ_per_mol": -22.4}, "other_saddles_or_held_points": {"about": "These are the structures' own B3LYP-D4 energies, with no thermal terms, above the reactants' complex. None is on the paths above.", "list": [{"between": ["the reactants' complex", "an adduct"], "is_a_saddle": true, "energy_kJ_per_mol": 54.9, "changing_bonds_ang": ["Si–O 2.25"]}, {"between": ["the reactants' complex", "an adduct"], "is_a_saddle": true, "energy_kJ_per_mol": 95.1, "changing_bonds_ang": ["Si–O 1.82", "O–H 1.16", "O–H 1.26", "O–H 1.03", "O–H 1.51"]}, {"between": ["the products' complex", "intermediate 2"], "is_a_saddle": true, "energy_kJ_per_mol": 96.6, "changing_bonds_ang": ["O–H 1.56", "Si–N 2.40", "O–H 1.51", "O–H 1.02", "O–H 1.04"]}, {"between": ["intermediate 1", "an adduct"], "is_a_saddle": true, "energy_kJ_per_mol": 99.2, "changing_bonds_ang": ["N–H 1.64", "O–H 1.29", "O–H 1.03", "O–H 1.14", "O–H 1.04", "O–H 1.54"]}]}, "starts_in_the_search": 9468, "series": ["Si–NHSiH₃, with NH₂ or OH on the centre, in which what changes is the number of OH groups on the centre", "Si–NHSiH₃, with OH or F on the centre, in which what changes is the number of F groups on the centre", "Si(OH)–NHSiH₃, with OH or NHSiH₃ on the centre, in which what changes is the number of NHSiH₃ groups on the centre", "Si(OH)₃ bound to N, in which what changes is the group that leaves", "Si(OH)₃ bound to SiH₃ through a bridge, in which what changes is the bridge", "Si(OH)₃–NHSiH₃ with each etchant"], "structures_ang": {"the separate cluster": ["O 0.000 -0.064 -2.437", "Si -0.489 0.270 -0.905", "O 0.130 1.678 -0.326", "O -2.114 0.338 -1.137", "N 0.019 -0.865 0.258", "Si 0.918 -0.615 1.723", "H 0.947 -0.204 -2.588", "H -0.049 2.507 -0.793", "H -2.675 0.465 -0.358", "H -0.240 -1.836 0.075", "H 2.266 -0.049 1.460", "H 1.068 -1.937 2.377", "H 0.219 0.311 2.650"], "the reactants' complex": ["O 0.386 0.593 -1.400", "Si 0.842 0.195 0.120", "O 0.371 -1.314 0.535", "O 0.124 1.350 1.075", "N 2.535 0.206 0.299", "Si 3.621 -1.137 0.473", "O -2.343 0.481 -1.620", "O -2.065 -1.987 -0.427", "O -2.446 2.231 0.444", "H -0.582 0.591 -1.602", "H -0.524 -1.620 0.228", "H 0.279 1.302 2.031", "H 2.981 1.124 0.310", "H 3.484 -1.815 1.789", "H 3.386 -2.159 -0.578", "H 5.003 -0.613 0.352", "H -2.547 1.158 -0.924", "H -2.863 0.718 -2.402", "H -2.309 -1.147 -0.883", "H -2.737 -2.109 0.260", "H -1.551 1.965 0.756", "H -3.047 1.988 1.164"], "saddle 1": ["O -0.178 1.034 -0.009", "Si 0.338 -0.317 -0.739", "O -0.392 -0.894 -2.119", "O 1.596 -1.216 -0.121", "N -0.873 -1.455 0.300", "Si -0.430 -1.764 2.027", "O -2.213 1.249 1.713", "O 1.240 2.868 -0.662", "O 1.539 0.749 -1.830", "H -1.808 -1.033 0.243", "H -0.064 -0.507 -2.943", "H -3.019 1.191 1.180", "H -0.963 -2.354 -0.191", "H 0.267 -0.585 2.567", "H 0.424 -2.966 2.039", "H -1.687 -2.017 2.766", "H -1.469 1.192 1.054", "H 0.438 2.035 -0.257", "H 0.759 3.511 -1.205", "H 2.500 -0.915 -0.285", "H 2.420 0.434 -2.086", "H 1.576 1.761 -1.444"], "intermediate 1": ["O -0.957 -1.518 0.580", "Si -0.681 -0.352 -0.590", "O 0.739 0.516 -0.593", "O -1.575 -0.378 -2.010", "N 0.426 -1.796 -1.491", "Si 2.068 -2.066 -0.811", "O -0.883 1.563 2.726", "O -1.676 0.817 0.244", "O 1.101 2.639 1.144", "H -1.520 -1.215 1.306", "H 0.502 -1.538 -2.482", "H -2.367 0.178 -1.985", "H -0.127 -2.660 -1.486", "H 2.445 -3.469 -1.108", "H 2.040 -1.865 0.649", "H 3.004 -1.148 -1.486", "H -1.548 2.147 3.120", "H 0.412 2.393 1.808", "H -1.276 1.257 1.867", "H -1.745 1.680 -0.190", "H 0.795 1.313 -0.016", "H 0.824 3.503 0.804"], "saddle 2": ["O 1.463 1.867 0.880", "Si 1.054 0.947 -0.439", "O 1.747 -0.570 -0.570", "O 1.950 1.826 -1.570", "N -0.016 -0.222 1.343", "Si -1.096 0.736 2.357", "O -2.218 -0.978 -0.826", "O -0.048 -2.630 -1.170", "O -0.443 1.078 -1.093", "H 1.990 2.648 0.649", "H 2.497 -0.597 -1.186", "H 1.732 1.661 -2.498", "H -0.467 -1.048 0.942", "H -1.819 1.720 1.522", "H -2.095 -0.128 3.035", "H -0.278 1.427 3.377", "H -2.840 -0.990 -1.569", "H -1.542 -1.669 -1.036", "H 0.117 -2.940 -2.073", "H 0.644 -1.949 -1.002", "H -1.125 0.380 -0.937", "H 0.793 -0.568 1.864"], "the products' complex": ["O 1.947 1.168 -2.086", "Si 0.925 0.007 -1.532", "O -0.647 0.385 -1.717", "O 1.056 -1.396 -2.375", "N 0.035 -1.971 1.509", "Si -1.680 -1.890 1.153", "O 1.376 -0.139 0.031", "O 0.595 2.035 1.601", "O -1.523 2.359 -0.117", "H 1.839 1.474 -2.999", "H 0.287 -1.711 2.466", "H 1.929 -1.809 -2.445", "H 0.469 -2.877 1.315", "H -1.856 -2.317 -0.253", "H -2.107 -0.483 1.329", "H -2.512 -2.757 2.028", "H 0.900 -0.847 0.582", "H 0.994 1.295 1.090", "H -0.787 2.366 0.546", "H 1.257 2.743 1.582", "H -1.490 3.230 -0.541", "H -1.009 1.133 -1.168"], "saddle 3": ["O -0.899 0.610 0.145", "Si -0.469 -0.816 -0.362", "O 1.119 -1.300 -0.375", "O -1.479 -1.737 -1.306", "N -0.756 -1.783 1.297", "Si -0.212 -0.855 2.761", "O 1.300 2.367 -2.223", "O 0.052 -0.011 -2.393", "O 0.702 2.610 0.392", "H -1.760 -1.988 1.399", "H 1.617 -1.087 -1.176", "H -2.044 -2.390 -0.870", "H -0.303 -2.706 1.256", "H -1.288 0.086 3.114", "H 1.060 -0.186 2.442", "H -0.018 -1.852 3.838", "H 2.260 2.277 -2.328", "H 1.156 2.556 -1.256", "H 0.503 0.879 -2.362", "H -0.750 0.118 -2.922", "H 0.157 3.383 0.604", "H 0.052 1.825 0.327"], "intermediate 2": ["O -0.581 -1.243 0.952", "Si -1.005 -0.064 -0.151", "O 0.060 0.943 -0.748", "O -2.638 0.107 -0.435", "N -0.736 -1.419 -1.573", "Si 1.000 -1.507 -2.071", "O 0.773 1.874 2.698", "O -1.427 1.104 1.477", "O 2.245 1.490 0.485", "H -0.680 -1.015 1.886", "H -1.091 -2.337 -1.277", "H -3.005 -0.292 -1.235", "H -1.298 -1.171 -2.398", "H 1.260 -0.437 -3.049", "H 1.179 -2.828 -2.721", "H 1.856 -1.428 -0.876", "H 1.017 1.252 3.400", "H 1.430 1.719 1.963", "H -1.937 1.896 1.248", "H -0.605 1.427 1.967", "H 2.786 0.686 0.490", "H 1.396 1.243 -0.031"], "saddle 4": ["O -1.705 0.868 -0.953", "Si -0.802 0.075 0.225", "O -1.693 -0.455 1.548", "O -0.421 1.612 1.103", "N -1.426 -1.652 -0.828", "Si -0.391 -1.959 -2.253", "O 2.858 0.348 0.829", "O 1.740 2.172 2.037", "O 0.704 -0.386 -0.045", "H -1.653 1.832 -0.884", "H -2.202 -1.270 1.455", "H -1.139 1.963 1.651", "H -1.365 -2.457 -0.194", "H -0.034 -0.692 -2.916", "H 0.794 -2.729 -1.827", "H -1.176 -2.785 -3.208", "H 2.351 1.434 1.528", "H 3.393 0.659 0.083", "H 2.008 3.049 1.718", "H 0.696 1.934 1.609", "H -2.417 -1.575 -1.083", "H 1.881 0.014 0.408"]}, "run_times": ["search by a learned potential (OrbMol-v2) plus a model of solvation, 3 runs (9 to 22 atoms): 157 to 1,621 s each on 16 vCPUs (AMD EPYC).", "convergence of saddles, with the descents to their ends, by B3LYP-D4 in C-PCM water, in PySCF, 9 runs (22 atoms): 267 to 577 s each on 8 vCPUs (AMD EPYC, Intel Xeon).", "relaxation of the lowest candidates by B3LYP-D4 in C-PCM water, in PySCF, 4 runs (22 atoms): 234 to 331 s each on 8 vCPUs (AMD EPYC).", "vibrations by B3LYP-D4 in C-PCM water, in PySCF, 8 runs (22 atoms): 378 to 557 s each on 16 vCPUs (AMD EPYC, Intel Xeon).", "def2-TZVPD single points in PySCF, in four functionals in SMD water, and in ωB97M-V also in C-PCM and a vacuum, 16 runs (3 to 22 atoms): 18 to 730 s each on 4 vCPUs (AMD EPYC, Intel Xeon).", "relaxation of the lowest candidates by B3LYP-D4 in C-PCM water, in PySCF, 5 runs (3 to 13 atoms): 17 to 172 s each on 4 vCPUs (AMD EPYC).", "vibrations by B3LYP-D4 in C-PCM water, in PySCF, 5 runs (3 to 13 atoms): 7 to 272 s each on 4 vCPUs (AMD EPYC, Intel Xeon).", "search by a learned potential (OrbMol-v2) plus a model of solvation, 3 runs (3 to 9 atoms): 10 to 208 s each on 4 vCPUs (AMD EPYC)."]}